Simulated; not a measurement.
{"material": "amorphous Sb₅₀Ga₁₂Te₃₈", "nominal_atomic_percent": {"Ga": 12.0, "Sb": 50.0, "Te": 38.0}, "how_its_cells_were_made": "A learned potential (a NEP) cooled 6 melts of about 100 atoms (starting temperature 1200 K) at 0.7 K/ps, under 0.3 GPa, and another, PET-MAD, annealed them. VASP, in r²SCAN+rVV10 without spin, then relaxed each glass's atoms and volume at 0 K. The melts were cooled under a load, which was chosen to bring six trial glasses near their measured densities. So fast a quench leaves more disorder than a real glass has, and the composition may really crystallise or unmix.", "cell": "Number 6 of 6. One cell's values scatter about the glass's.", "atoms_in_the_cell": {"Ga": 12, "Sb": 50, "Te": 38}, "structure": {"method": "A learned potential's quench, last relaxed in r²SCAN+rVV10 by our DFT code.", "cubic_cell_side_angstrom": 14.918, "positions_angstrom": {"Ga": [[8.66, 7.33, 12.0], [0.83, 8.06, 10.42], [12.37, 7.85, 7.87], [4.73, 3.78, 7.09], [10.59, 9.21, 4.33], [10.88, 11.74, 7.41], [6.63, 3.15, 3.62], [14.89, 10.87, 14.63], [6.37, 5.94, 14.84], [11.27, 9.91, 13.06], [2.38, 6.86, 0.51], [8.98, 8.03, 0.92]], "Sb": [[11.48, 8.05, 0.05], [6.76, 10.84, 6.08], [5.81, 14.07, 3.1], [3.56, 5.62, 3.88], [5.13, 13.13, 6.7], [14.02, 3.16, 4.26], [3.07, 9.33, 11.2], [3.7, 0.02, 11.87], [1.86, 12.69, 12.14], [8.43, 2.49, 7.82], [14.79, 14.03, 3.78], [6.57, 9.17, 8.45], [2.76, 11.61, 5.96], [7.09, 11.06, 10.58], [0.83, 1.61, 2.54], [11.93, 6.9, 3.71], [3.88, 14.87, 1.02], [11.9, 3.9, 7.85], [1.84, 5.54, 13.21], [14.54, 7.29, 12.67], [7.58, 5.64, 3.83], [13.79, 5.18, 10.92], [2.75, 7.39, 6.95], [3.74, 9.66, 8.46], [10.26, 14.6, 12.74], [7.93, 3.57, 11.9], [7.07, 5.87, 10.47], [0.38, 8.84, 6.07], [9.17, 13.12, 3.91], [7.78, 1.25, 2.11], [6.08, 1.43, 14.72], [8.42, 13.12, 0.7], [10.02, 1.87, 14.6], [5.44, 3.92, 13.33], [10.12, 0.88, 4.08], [12.94, 0.35, 9.21], [6.21, 11.53, 1.64], [11.58, 11.59, 3.53], [6.73, 1.71, 10.05], [2.46, 0.74, 9.37], [13.64, 6.46, 5.99], [11.42, 6.1, 9.64], [12.35, 3.35, 12.82], [2.92, 1.39, 4.49], [1.76, 9.65, 2.74], [8.48, 5.46, 8.04], [0.98, 2.6, 11.07], [12.16, 3.84, 2.12], [7.2, 14.1, 13.12], [8.7, 13.34, 9.93]], "Te": [[8.63, 5.32, 1.21], [2.46, 12.48, 3.16], [1.22, 14.51, 6.21], [11.79, 0.93, 1.65], [6.15, 1.89, 5.96], [0.55, 13.4, 9.66], [10.16, 9.18, 7.0], [0.63, 13.43, 14.56], [1.32, 5.92, 8.94], [5.95, 6.06, 6.73], [7.12, 8.37, 13.92], [13.99, 9.89, 2.01], [12.98, 12.05, 5.9], [9.87, 9.36, 10.91], [8.89, 13.44, 6.96], [10.16, 4.96, 4.86], [4.05, 6.77, 11.89], [14.13, 3.95, 0.03], [4.78, 7.22, 1.63], [4.95, 12.85, 9.53], [12.74, 0.79, 5.32], [8.24, 9.2, 3.14], [1.03, 6.2, 2.75], [2.28, 1.81, 13.55], [13.79, 0.86, 11.93], [4.54, 9.55, 4.81], [2.33, 3.72, 6.0], [10.89, 12.3, 14.39], [14.28, 9.6, 8.67], [4.29, 3.33, 2.31], [10.55, 6.01, 13.31], [14.43, 2.7, 8.23], [4.67, 12.62, 14.37], [10.69, 2.28, 9.95], [2.36, 9.56, 14.87], [11.37, 12.42, 9.92], [13.67, 10.69, 12.33], [4.43, 3.32, 9.66]]}}, "density": {"method": "The volume that VASP's r²SCAN+rVV10 gave after the learned potential's quench.", "known_error": "It was about 4% under the measured density in 32 chalcogenide glasses and films.", "g_per_cm3": 5.89}, "thermal_conductivity": {"method": "Calculated by the harmonic theory of Allen and Feldman, in r²SCAN+rVV10 without spin, by our plane-wave PAW DFT code. That relaxed the cell's atoms again at its volume, to 0.003 eV/Å, and found its force constants by perturbation theory, at 420 eV and Γ. They were interpolated to 4×4×4 wavevectors. The long-ranged forces of the Born charges are left out in this cell, where the filled and empty levels at that k-point, which may be a defect's, lie within 0.5 eV, and the levels there are smeared by 0.05 eV. A mode's diffusivity sums its couplings to the others by the heat flux, and we gave that sum's delta function a Gaussian's standard deviation of 0.3 meV, which is four spacings of the lower half of the modes. The modes have Bose–Einstein statistics, and the structure is frozen at every temperature. Anharmonicity, the long free paths of sound waves, any electrons' heat and a film's interfaces are left out.", "known_error": "It usually reads low, and it failed its check on changes. For about 35 chalcogenide glasses and films at room temperature, it gave a median of about 0.75 of the measured value, and 0.6 to 1.15 for eight in ten. Most bulk selenides read about 0.7, as did Ge₂Sb₂Te₅, the best-measured film, while one laboratory's films and two Te-rich glasses mostly read high. It followed the changes among bulk Ge–Ga–Se glasses, but among like tellurides it did worse than assuming none. Other temperatures are unchecked, and many such glasses soften or crystallise below 600 K.", "at_300_k_w_per_m_k": 0.142, "along_x_y_and_z_at_300_k_w_per_m_k": [0.148, 0.13, 0.149], "by_temperature_w_per_m_k": {"100 K": 0.134, "150 K": 0.139, "200 K": 0.141, "250 K": 0.142, "300 K": 0.142, "400 K": 0.143, "500 K": 0.143, "600 K": 0.143}}, "run_times": ["r²SCAN+rVV10 relaxation, perturbation theory and Allen–Feldman sums in our DFT code (100 atoms): 4,929 s on 16 vCPUs (AMD EPYC)."]}